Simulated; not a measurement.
{"series": "Selective deposition: Mo(C₆H₆)₂ [bis(benzene)molybdenum], after each inhibitor, on two surfaces. The first is bare Mo(110), and the second is amorphous Si₃N₄ with 4.3 NH₂ and 4.3 NH per nm²", "what_changes": "the inhibitor", "about": "These values are gathered from the members' own records, and the series may have further members that aren't given here. A pair of members is compared in the methods that have both. The methods disagree on it if two put it in opposite orders, each by more than any stated margin, and it's otherwise too close to tell if one is within that margin. Signs are counted likewise. A percentage is null where the mean size is within the margin. Agreement between methods doesn't show that they're right.", "quantities": [{"quantity": "the inhibitor's binding energy on the first clean surface less that on the second, in eV, which is negative where the first binds it more strongly", "methods_and_checks": ["Plane-wave PAW DFT, on periodic slabs. Learned potentials quenched any glass and proposed the poses and paths, and r²SCAN+rVV10 refined the lowest, so it gives the structures, bond lengths and charges. The other functionals' energies are single points on those structures, with hybrids only where the slab has a gap. A lower pose or path may exist, and only a few sorts of first reaction were searched. This method's transition states missed our check against measurements: r²SCAN+rVV10 put 18 of 19, mostly of small molecules on silicon and metals, lower against the gas than experiments do, and was off by 0.38 eV on average (76% of their mean size, or 3.7 decades in a rate at 250 °C), and rev-vdW-DF2 by 0.30 eV (59%). A second check judged r²SCAN+rVV10's mean errors by pass marks that we fixed beforehand. Its measurements are mostly of small molecules, and its desorptions mostly of weakly bound ones, near 200 K. The 55 free-energy barriers to desorption from metals were 22% off, mostly too high, which passes, but is no better than guessing one value for all (rev-vdW-DF2 was 30% off, mostly too low, and misses). Without Au and Ag r²SCAN+rVV10's error is 32%, which would miss. The 31 on bare oxides and graphite were 18% off, which passes (rev-vdW-DF2 was 29% off, and misses). The 20 prefactors of desorption were 1.5 decades off, mostly too high, which only just passes, but is no better than guessing one value for all. The 16 free-energy barriers to a first reaction on metals were 26% off, mostly too low, which misses (rev-vdW-DF2 was 26% off, mostly too low, and misses). The 14 free-energy barriers to a layer's decomposition on metals were 51% off, mostly too high, which misses, and is no better than guessing one value for all (rev-vdW-DF2 was 50% off, and misses). The worst was four times too high, in a perfect layer that left its fragments no free site, and 3 more layers gave no value. The 10 chances that a precursor reacts at a collision were 4.2 decades off, too high in 8, which misses, and is no better than guessing one value for all (rev-vdW-DF2 was 4.0 decades off, too high in 8, and misses). About half of those references are our estimates from the dose that saturates a face, whereas the calculation is for its best site. The 12 chances that H₂ or CH₄ reacts at a collision with a metal were 1.6 decades off, too high in 12, which passes (rev-vdW-DF2 was 1.0 decades off, too high in 10, and passes). The 43 full layers' densities were 27% off, which misses. On metals the outcome was right for 42 of 43 molecules that react on heating, and 18 of 27 that leave whole, which misses. Another 5 of its slowest cases hadn't ended. No rate was checked for a precursor of Mo, Ru or Hf, on a native oxide, or for any precursor on a layer. These are calculated steps on ideal slabs, and no forecast of whether or where a film grows, even where the methods agree. A rule that we built on such steps called 22 of 50 published cases of selective deposition rightly (44%), where always saying “no selectivity” gets 25."], "members": [{"member": "AcOH [acetic acid]", "note": "Its binding on Mo(110) has these doubts. The bound molecule has a bond far longer than in the gas (C–O, by 20%), so it's only loosely called whole.", "r²SCAN+rVV10": -0.92, "rev-vdW-DF2": -0.76, "optB88-vdW": -0.68}, {"member": "BuSH [butanethiol]", "r²SCAN+rVV10": -1.28, "rev-vdW-DF2": -1.14, "optB88-vdW": -0.97}, {"member": "Hacac [acetylacetone (enol)]", "r²SCAN+rVV10": -2.21, "rev-vdW-DF2": -1.88, "optB88-vdW": -1.58}, {"member": "SiMe₂(NMe₂)₂ [bis(dimethylamino)dimethylsilane]", "note": "Its binding on Mo(110) has these doubts. The bound molecule comes within 3.0 Å of its periodic image, so its energy includes that contact.", "r²SCAN+rVV10": -1.08, "rev-vdW-DF2": -0.89, "optB88-vdW": -0.54}, {"member": "SiMe₃(NMe₂) [(dimethylamino)trimethylsilane]", "r²SCAN+rVV10": -0.62, "rev-vdW-DF2": -0.47, "optB88-vdW": -0.29}, {"member": "aniline", "r²SCAN+rVV10": -2.58, "rev-vdW-DF2": -2.34, "optB88-vdW": -1.96}], "agreement": {"margin": 0.05, "all methods": {"on_each_member's_sign": {"agree": 6, "disagree": 0}, "on_each_pair's_order": {"agree": 14, "disagree": 1}}, "rev-vdW-DF2 against r²SCAN+rVV10": {"on_each_member's_sign": {"agree": 6, "disagree": 0}, "on_each_pair's_order": {"agree": 15, "disagree": 0}, "mean_difference": 0.202, "mean_absolute_difference_as_percent_of_the_mean_size": 13.9, "mean_absolute_difference_in_changes_between_members_as_percent_of_their_mean_size": 9.0}, "optB88-vdW against r²SCAN+rVV10": {"on_each_member's_sign": {"agree": 6, "disagree": 0}, "on_each_pair's_order": {"agree": 14, "disagree": 1}, "mean_difference": 0.445, "mean_absolute_difference_as_percent_of_the_mean_size": 30.7, "mean_absolute_difference_in_changes_between_members_as_percent_of_their_mean_size": 22.3}}}]}